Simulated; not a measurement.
{"property": "migration barrier of a dopant or an impurity", "host": "GaSb", "host_structure": "zinc-blende", "guest": "Na", "defect": "interstitial Na", "charge": 1, "unpaired_electrons": 0, "choice_of_charge": "Only this charge was tried. It needn't be the stable one at a given Fermi level.", "definition": "The highest point of the lowest path that was found on which the guest can travel without end in at least one direction, counted from the defect's lowest form (a form is a relaxed local minimum), at a fixed charge and spin. As for diffusion in equilibrium, the path needn't pass through that form, though a guest that starts there has to get out of it first. The guest may take a host atom's site while that atom stays beside it (within 3.3 Å for the lowest form, unless the path has a lower one, and about 4.7 Å on the way, or 0.3 Å more in the larger cell). It leaves out the energy to form the defect, and any trapping at others.", "method": "Plane-wave PAW DFT in our DFT code, on the host's r²SCAN lattice, with the supercell fixed and all atoms free. Forms were relaxed from many starts and joined by climbing-image elastic bands, in r²SCAN at 420 eV, in 64 sites with 2×2×2 k-points. The search then went on from its low forms and hops in 128 sites with one mean-value k-point. In all it took 43 relaxations and 10 bands in r²SCAN. r²SCAN's barrier is from single points on the deciding structures, at 520 eV with 2×2×2 k-points. HSE06's adds to each of those the change from r²SCAN to HSE06 in the 64-site cell, where both relaxed the forms and the bands. HSE06 had no search of its own. The barrier has no spin polarisation. Single points at 420 eV, with the searches' k-points, then tested the lowest form and the highest saddle against r²SCAN's triplet and, if that lay under 2.5 eV above, against a start with opposite spins. Warnings about magnetism can come from those. A charged cell has a uniform background, and no correction, which would nearly cancel in a barrier. There is no zero-point, thermal, spin–orbit or added dispersion term.", "known_errors": "Against measured barriers of interstitials, r²SCAN missed 13 in covalent semiconductors, mostly silicon, by 0.11 eV on average (at worst 0.75 too low); 5 of H, Li and He in TiO₂, SnO₂ and In₂O₃ by 0.42 eV on average (at worst 1.15 too low); and 10 loosely measured ones, most in nitrides, by 0.43 eV on average (at worst 1.15 too low). HSE06 did about as well. None was of a halogen or in HfO₂, ZrO₂ or Al₂O₃, and a measured barrier can include trapping or be along a harder direction. The search can miss a lower form or path. A second one, with other random starts and twice the effort, moved 3 of 97 barriers by over 0.1 eV. VASP, on the same structures, came within 0.02 eV of 18 r²SCAN barriers of closed-shell defects in hosts with a gap, on average, and 0.11 at worst.", "migration_barrier_eV": {"r2SCAN": 0.94, "HSE06": 0.93}, "r2SCAN_barrier_is_for_travel": "in all three dimensions", "directions": {"about": "These are r²SCAN's as relaxed, and those by extent count from form A. Directions and planes are in the conventional cell, and stand for their equivalents, which together may span more dimensions than one path does. All but the lowest had a lighter search, and so are upper bounds.", "r2SCAN_barriers_by_extent_of_travel_eV": {"in all three dimensions": 0.94}}, "path": {"about": "Structures and energies here are r²SCAN's as relaxed, before the final single points, and energies count from form A. A letter stands for all of a form's copies by symmetry, and a hop may be taken either way. Up to five of the lowest forms are listed, with those on the path. Other atoms than those named may lie well off their sites.", "forms": {"A": {"r2SCAN_energy_eV": 0.0, "is": "Na between the sites. Nearest to the guest are 4 Ga at 2.79 to 2.80 Å and 6 Sb at 3.10 to 3.11 Å."}, "B": {"r2SCAN_energy_eV": 0.31, "is": "Na between the sites. Nearest to the guest are 4 Sb at 2.80 to 2.81 Å and 6 Ga at 3.10 to 3.12 Å."}}, "hops": [{"hop": 1, "between": ["A", "B"], "largest_moves": "Na by 2.7 Å", "r2SCAN_energies_along_it_eV": [0.0, 0.15, 0.65, 0.94, 0.76, 0.43, 0.31], "is_the_highest": true}], "a_sequence_of_hops_that_repeats": [1, 1], "at_the_highest_saddle": "Nearest to the guest are 3 Sb at 2.73 Å and 3 Ga at 2.73 to 2.74 Å."}, "r2SCAN_as_relaxed_by_sites_in_the_supercell_eV": {"64": 0.94, "128": 0.94, "64, for the larger cell's form and saddle": 0.94}, "structures": {"about": "The cells are the host's r²SCAN ones. The atoms are those within 4.5 Å of the guest, in Å from it, as r²SCAN relaxed them. The saddle needn't lie beside the lowest form.", "space_group": "F-43m (216)", "conventional_cell_ang": [[6.132, 0.0, 0.0], [0.0, 6.132, 0.0], [0.0, 0.0, 6.132]], "supercell_ang": [[0.0, 12.265, 12.265], [12.265, 0.0, 12.265], [12.265, 12.265, 0.0]], "lowest_form": ["Na 0.00 0.00 0.00", "Ga -1.61 -1.61 -1.61", "Ga -1.61 1.61 1.61", "Ga 1.61 1.62 -1.61", "Ga 1.61 -1.62 1.62", "Sb 3.10 0.00 0.00", "Sb 0.00 0.00 -3.11", "Sb 0.00 -3.11 0.01", "Sb 0.00 3.11 0.00", "Sb 0.00 0.00 3.11", "Sb -3.11 0.00 0.00"], "highest_saddle": ["Na 0.00 0.00 0.00", "Sb 0.93 -2.40 -0.92", "Sb 0.93 0.92 2.40", "Ga -0.79 -0.78 -2.49", "Ga -0.79 2.49 0.78", "Sb -2.40 0.93 -0.93", "Ga 2.50 -0.79 0.79", "Sb -2.19 -2.19 2.19", "Ga -0.68 -3.79 0.68", "Ga -0.68 -0.68 3.79", "Ga -3.79 -0.68 0.68", "Ga 2.33 2.33 -2.33", "Sb 0.81 0.81 -3.90", "Sb 0.81 3.90 -0.81", "Sb 3.90 0.81 -0.81"]}, "warnings_in_any_run_including_those_set_aside": {"cutoff_below_recommended": "The cutoff of 420 eV is below the recommended 500 eV.", "neb_end_point": "The last end point has a residual force of 0.054 eV/Å, so the barrier from this end point is underestimated.", "lost_moment": "An atom or the cell lost its initial magnetic moment."}, "run_times": ["a first look at one charge, with several r²SCAN relaxations side by side, in our DFT code (65 atoms): 813 s on 16 vCPUs (AMD EPYC).", "a stretch of the search, which is many r²SCAN relaxations and elastic bands, in our DFT code, 2 runs (65 to 129 atoms): 1,355 to 4,553 s each on 16 vCPUs (AMD EPYC).", "r²SCAN single point, in our DFT code, 2 runs (65 atoms): 81 to 85 s each on 16 vCPUs (AMD EPYC).", "r²SCAN single point, at the higher cutoff and on the finer mesh, in our DFT code, 2 runs (129 atoms): 224 to 235 s each on 16 vCPUs (AMD EPYC).", "relaxations in r²SCAN and then in HSE06, in our DFT code (65 atoms): 365 s on 16 vCPUs (AMD EPYC).", "elastic bands in r²SCAN and then in HSE06, with their ends' relaxations, in our DFT code (65 atoms): 589 s on 32 vCPUs (AMD EPYC).", "HSE06 single point, in our DFT code (65 atoms): 332 s on 16 vCPUs (AMD EPYC).", "r²SCAN single points that test a closed shell against spin-polarised states, in our DFT code (129 atoms): 465 s on 16 vCPUs (AMD EPYC).", "r²SCAN and HSE06 single points that test a closed shell against spin-polarised states, in our DFT code, 2 runs (65 atoms): 2,014 to 2,259 s each on 16 vCPUs (AMD EPYC)."]}